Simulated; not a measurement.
{"formula": "La2Cl3", "space_group": "C2/m", "property": "spin–orbit splittings at the band edges", "method": {"name": "r²SCAN with spin–orbit coupling", "program": "dft", "known_error": "In our tests on 11 semiconductors with no atom heavier than tellurium, r²SCAN's split-off energies were typically 5% under the measured ones (in Carrier and Wei, arXiv:cond-mat/0403409), while its gaps are usually too narrow, and its spin splittings have had only one test against measurement (Sakano et al., arXiv:1205.3005)."}, "notes": ["The bands, and so the gap, were made self-consistent with spin–orbit coupling, with no atom moved.", "The crystal has an inversion, which with time reversal keeps every level twofold, so no band's spins are split.", "Coordinates of k are in the reciprocal axes of the conventional cell."], "caution": "The crystal's structure or ground state is in some doubt; see the notes after the results.", "structure": {"cell": {"a": 15.604, "b": 4.15, "c": 10.523, "beta": 115.93}, "sites": [["La", "4i", 0.0936, 0, 0.4433], ["La", "4i", 0.3599, 0, 0.1983], ["Cl", "4i", 0.1557, 0, 0.013], ["Cl", "4i", 0.2701, 0, 0.3828], ["Cl", "4i", 0.4483, 0, 0.7688]], "relaxed_in": "r²SCAN+rVV10", "starting_structure": "a calculated one, made by putting other elements into a structure from the Materials Project or the Crystallography Open Database and relaxing it with the learned potential PET-OMat"}, "values": {"r²SCAN_gap_without_the_coupling_eV": 0.36, "r²SCAN_gap_with_the_coupling_eV": 0.36, "valence_top_at": "near k = (0, 0.44, 0.5)", "conduction_bottom_at": "zone-boundary point k = (1, 0, −0.5)", "valence_spin_splitting_meV": 0, "valence_spin_splitting_coefficient_α_eV_Å": 0, "conduction_spin_splitting_meV": 0, "conduction_spin_splitting_coefficient_α_eV_Å": 0}, "ground_state": {"method": "r²SCAN+rVV10", "program": "dft", "energy_above_hull_meV_per_atom": 47, "magnetic_order": "none"}, "notes_on_the_results": {"notes": ["Without the coupling, neither edge is a threefold level that lies clear of the other bands, so no split-off energy is given.", "The remaining notes are on the crystal's structure and ground state.", "In r²SCAN+rVV10, a gap as narrow as this crystal's is often half the real one, or less."]}, "run_times": {"this_property": ["r²SCAN single point, 2 runs (10 atoms): 9 s (36 k-points) and 24 s (144 k-points) on 4 vCPUs (Intel Xeon).", "r²SCAN single point with band energies, 2 runs (10 atoms, 96 k-points): 6 s (bands at 133 k-points) and 11 s (bands at 40 k-points) on 16 vCPUs.", "r²SCAN single point with band energies (10 atoms, 96 k-points, bands at 15 k-points): 24 s on 4 vCPUs (Intel Xeon).", "r²SCAN+SOC single point with band energies (10 atoms, 54 k-points, with a search for the band edges over many further k-points): 30 s on 16 vCPUs (Intel Xeon).", "Together these used 16 vCPU-minutes."]}}